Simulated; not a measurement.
{"formula": "ZrTe5", "space_group": "Cm", "property": "surface energy and band edges", "of": {"face": "(2 0 1)", "terminations": ["half a plane of Te, with Te at 1.48 Å beneath it as cut", "Te, with half a plane of Te at 0.58 Å and Te at 0.99 Å beneath it as cut"]}, "method": {"name": "r²SCAN+rVV10 on a slab", "program": "dft"}, "notes": ["The cut isn't flat, but goes round some atoms.", "The cut breaks 1.8 Zr–Te (3.02 Å) bonds per nm², for the two new faces together.", "The slab's two sides differ, so its energy and stress are their means, and any pair of numbers is in the order of the terminations.", "The slab is bare and stoichiometric. A learned potential (PET-OMat) chose its cut.", "The values leave out spin–orbit coupling.", "The remaining notes are on the crystal's structure and ground state.", "With spin–orbit coupling a gap in r²SCAN+rVV10 is usually too narrow, so it needn't be nearer the real one than the gap without."], "caution": "Some of these results are doubtful; see the notes after them.", "structure": {"cell": {"a": 13.897, "b": 3.998, "c": 8.904, "beta": 127.44}, "sites": [["Zr", "2a", 0, 0, 0], ["Te", "2a", 0.0572, 0, 0.7295], ["Te", "2a", 0.3664, 0, 0.681], ["Te", "2a", 0.5167, 0, 0.2618], ["Te", "2a", 0.6951, 0, 0.191], ["Te", "2a", 0.7523, 0, 0.9094]], "relaxed_in": "r²SCAN+rVV10", "starting_structure": "a calculated one from the Alexandria database", "slab": {"atoms": 42, "thickness_A": 24.1, "surface_cell": {"a": 4.0, "b": 14.38, "gamma": 82.0}}}, "values": {"mean_surface_energy_J_per_m2": null, "ionisation_energy_eV": null, "electron_affinity_eV": null}, "ground_state": {"method": "r²SCAN+rVV10", "program": "dft", "energy_above_hull_meV_per_atom": 41, "magnetic_order": "none"}, "notes_on_the_results": {"notes": ["As cut, the slab seems to have an electric field inside, from a polar cut or from charge that passes between its sides, and it wasn't relaxed. Another termination of this face needn't have one. Such a field tilts a slab's levels, and makes its energy depend on its thickness. So its figures are unreliable, and none is given as a value.", "The remaining notes are on the crystal's structure and ground state.", "The crystal lies 41 meV per atom above another structure of this formula, one from the Materials Project in space group Cmcm.", "In r²SCAN+rVV10, a gap as narrow as this crystal's is often half the real one, or less."], "on_the_method": {"known_error": "None applies, since it gives no value."}}, "run_times": {"this_property": ["The learned potential PET-OMat, first guess at the structure, which DFT may not use (6 atoms): 11 s on 4 vCPUs (AMD EPYC).", "The learned potential PET-OMat, screening and relaxations of candidate slabs, 4 runs (at most 128 atoms): from 52 s (1 face) to 3.2 min (14 faces) on 16 vCPUs, summing to 6.6 min.", "r²SCAN+rVV10 single point, 8 runs: from 19 s (18 atoms, 32 k-points, cell with vacuum) to 2.5 min (42 atoms, 56 k-points, cell with vacuum) on 16 vCPUs (AMD EPYC), summing to 8.8 min.", "r²SCAN+rVV10 single point, 4 runs (6 atoms): from 18 s to 26 s (both of those: 192 k-points) on 4 vCPUs (AMD EPYC), summing to 91 s.", "r²SCAN+rVV10 single point with band energies, 2 runs (6 atoms, bands at 1 k-point): 11 s (81 k-points) and 13 s (108 k-points) on 4 vCPUs (AMD EPYC).", "HSE06 single point with band energies (6 atoms, 81 k-points, bands at 7 k-points): 36 s on 16 vCPUs (AMD EPYC).", "Together these used 4.4 vCPU-hours.", "These runs were for 5 cuts of its faces together."]}}